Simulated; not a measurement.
{"formula": "LaPtIn", "space_group": "P-62m", "property": "optical response and colour of a metal", "method": {"name": "r²SCAN", "program": "dft", "known_error": "In our tests on 21 metals, its reflectance near 633 nm missed the measured one by 4 percentage points in the median, but by 19 to 28 in copper, TiN and AuAl₂, and in an earlier test by 38 in VN."}, "notes": ["The spectrum is that of independent particles, without local fields or spin–orbit coupling. The free electrons' damping isn't calculated, but taken as 0.1 eV. The transitions between bands are smeared by 0.1 eV, and their lifetimes, which would smooth peaks and dips, are left out.", "A reflectance is a flat surface's at normal incidence, and the colour is that of its mirror reflection in daylight. They and ε are means over polarisations. The film is free-standing and has that mean ε, and the sunlight is AM1.5G. The sphere is far smaller than the wavelength, and a value for a range is a mean over photon energy. The dip is the lowest clear local minimum from 390 to 750 nm, and its place is only rough.", "r²SCAN misplaces the f levels of La, so the transitions from or to them are unreliable.", "The lowest plasmon is taken as the first energy at which ε₁ rises through zero with an ε₂ under 2, or under 5 if that zero is sharp. The strongest peak of energy loss can lie far higher. Over 8 eV ε₁ often grazes zero, so the plasmon can be many eV wide, and another zero could have counted. Its energy hasn't been tested against measurement."], "caution": "The crystal's structure or ground state is in some doubt; see the notes after the results.", "values": {"unscreened_plasma_energy_of_free_electrons_eV": 3.31, "least_unscreened_plasma_energy_over_polarisations_eV": 2.88, "polarisation_of_plasmon_and_onset": "along c", "lowest_plasmon_eV": 12.32, "interband_onset_eV": null, "reflectance_percent": {"450 nm": 47, "550 nm": 50, "633 nm": 54, "650 nm": 54}, "permittivity_at_633_nm": {"ε1": -1.1, "ε2": 19}, "dip_in_reflectance": {"wavelength_nm": 410, "reflectance_percent": 40}, "interband_ε2": {"0.5 eV": 67, "0.75 eV": 29, "1 eV": 18, "1.25 eV": 20, "1.5 eV": 27, "2 eV": 18, "3 eV": 10, "5 eV": 8.6}, "plasmonic_quality_−ε1/ε2_at_633_nm": 0.06, "colour_CIELAB": {"L*": 77, "a*": 1, "b*": 5, "C*": 5}, "sunlight_absorbed_by_an_opaque_piece_percent": 45, "daylight_through_a_10_nm_film_percent": 28, "width_of_hyperbolic_range_eV": 0.0, "absorption_of_a_small_sphere_in_water_um2_per_um3": {"400 to 700 nm": 18, "700 to 1350 nm": 5.8}, "mean_interband_ε2_from_800_to_2500_nm": 28}, "structure": {"cell": {"a": 7.774, "c": 4.129}, "sites": [["La", "3f", 0.4137, 0, 0], ["Pt", "1a", 0, 0, 0], ["Pt", "2d", "1/3", "2/3", 0.5], ["In", "3g", 0.7535, 0, 0.5]], "relaxed_in": "r²SCAN", "starting_structure": "a calculated one from the Materials Project"}, "ground_state": {"method": "r²SCAN", "program": "dft", "energy_above_hull_meV_per_atom": 0, "magnetic_order": "none"}, "notes_on_the_results": {"notes": ["The free electrons' plasma energy is 3.31 eV (2.9 across c and 4.0 along c). The plasmon is given for light polarised along c, where the crystal conducts best. That polarisation's ε₁ first rises through zero at 1.29 eV, but with an ε₂ of 13 that is too damped to count as a plasmon. The lowest zero that is sharp, or has little loss, is the plasmon at 12.32 eV.", "Up to 8 eV, the mean ε₂ of the transitions between bands has a local peak of 27 at 1.5 eV. For light polarised along c, the ε₂ of the transitions between bands is already over 1 at 0.3 eV, the lowest energy that is looked at, so no onset is given. A clear window, in which it stays under 1 just above the plasmon, is looked for only where the plasmon lies under 5 eV.", "At 633 nm, depending on the polarisation, it reflects 55% across c and 50% along c, a contrast of 5 points.", "The absorption of a small sphere of it in water has no strong, clear peak between 0.5 and 5 eV, but rises to 62 μm² per μm³ by 5 eV. The sphere's plasmon needs ε₁ near −3.5 and a small ε₂.", "From 2.11 eV to 2.95 eV, ε₁ is negative for one polarisation and positive for another, and that is the widest of several such stretches. But to count as hyperbolic it has to be larger in size than ε₂ in both, and no such range is 0.05 eV wide. Within that stretch it comes nearest at 2.80 eV, where ε is −2.6 + 12i across c and 3.6 + 10i along c.", "The remaining notes are on the crystal's structure and ground state.", "Learned potentials relaxed some other structures of this formula and put them higher, and DFT didn't calculate them, so one may still be lower."]}, "run_times": {"this_property": ["r²SCAN single point with independent-particle optics (9 atoms, 396 k-points, 112 empty bands): 57 min on 4 vCPUs (AMD EPYC)."]}}